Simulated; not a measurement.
{"material": "amorphous Al₈₇Hf₁₃ oxide", "family": "amorphous high-κ oxides", "design": {"base": "Al", "second": "Hf", "second_percent": 13, "third": null, "third_percent": 0, "fourth": null, "fourth_percent": 0, "nitrogen": 0}, "nominal_atomic_percent": {"Al": 33.92, "Hf": 5.07, "O": 61.01}, "method": "One cell of this glass, which learned potentials quenched from the melt and DFT then relaxed. One cell's values scatter about the glass's. Springs kept the hot anions from pairing. So fast a quench leaves more disorder than a real glass has, and the composition may really crystallise or unmix. VASP then calculated the cells in r²SCAN+rVV10 at one k-point, without spin. A cell counts as relaxed if no force is over 0.15 eV/Å. A learned potential proposes how the ions follow a strain or a field, and directions in which it slides are pinned. That can leave one cell's modulus a fifth too high. The moduli are Voigt's averages, an upper bound. Neighbours are counted within 1.32 times the cation's usual distance to its three nearest anions, and their means are over the cations. The mean bond length averages each kind of bond's median. The formation energy is from the elements' crystals and molecules, whose runs had their own cutoff and k-meshes, with no correction. The electrons' responses are plain r²SCAN's. The spectrum is of independent electrons on a finer mesh, with the empty bands raised by HSE06's shift. Tauc's line is fitted where α is 30,000 to 200,000 per cm, and no gap is given where it ends well below the cells' lowest transitions. The index is at 633 nm, from ε∞ in a finite field, with that spectrum's dispersion.", "check_against_measurements": {"summary": "Against measurements on dense films and bulk glasses of oxides and oxynitrides, this method's mean error, and its root-mean-square error in a change, were: density 1% low and 5% (45 cases); Young's modulus 18% low and 21% (29 cases); index 1% high and 3% (34 cases); dielectric constant κ 3% low and 37% (76 cases); Tauc gap 13% low and 23% (31 cases, and 1 with no value). Over amorphous materials of all sorts, they were 1% high and 2% for 50 bond lengths, and 1% high and 13% for 53 coordination numbers. No formation energy or thermal conductivity was compared.", "properties": {"density": {"bar": "met", "least_change_taken_as_resolved": "12%"}, "Young's modulus": {"bar": "missed, with an error in a change of 21% (23% among films), against a bar of 11% and 64% for predicting no change", "least_change_taken_as_resolved": "26%"}, "refractive index": {"bar": "missed, with an error in a change of 4.1% among films, against a bar of 3.5% and 19% for predicting no change", "least_change_taken_as_resolved": "7%"}, "dielectric constant κ": {"bar": "missed, with an error in a change of 37% (45% among films), against a bar of 15% and 90% for predicting no change", "least_change_taken_as_resolved": "57%"}, "Tauc gap": {"bar": "missed, with an error in a change of 23%, against a bar of 9% and 39% for predicting no change", "least_change_taken_as_resolved": "26%"}, "mean bond length": {"bar": "missed, with an error in a change of 2.7% among films, against a bar of 2% and 22% for predicting no change", "least_change_taken_as_resolved": "4%"}, "mean coordination number": {"bar": "missed, with an error in a change of 13% (15% among films), against a bar of 10% and 69% for predicting no change", "least_change_taken_as_resolved": "17%"}}}, "atoms_in_the_cell": {"Al": 34, "Hf": 5, "O": 61}, "density_g_per_cm3": 4.38, "youngs_modulus_gpa": 171.788, "mean_coordination": 4.974, "mean_bond_length_angstrom": 1.87, "formation_energy_ev_per_atom": -3.301, "bulk_modulus_gpa": 139.292, "shear_modulus_gpa": 66.356, "failures": [], "structure_from_the_learned_potential": {"cubic_cell_side_angstrom": 10.206, "positions_angstrom": {"Al": [[7.836, 8.65, 6.915], [6.585, 5.399, 4.299], [7.254, 1.546, 6.847], [1.082, 9.019, 3.63], [3.615, 3.571, 4.693], [2.149, 0.661, 5.448], [9.204, 1.397, 9.039], [7.159, 3.897, 9.273], [4.159, 1.873, 0.333], [3.519, 9.403, 2.533], [4.142, 6.502, 4.358], [6.307, 8.522, 1.273], [9.032, 5.435, 5.999], [8.6, 0.67, 4.214], [6.496, 8.718, 4.107], [3.624, 6.829, 1.542], [5.207, 4.039, 1.809], [5.844, 4.356, 6.788], [1.109, 2.451, 0.09], [10.187, 4.58, 8.719], [4.049, 4.739, 9.043], [2.618, 5.892, 6.502], [8.847, 7.336, 2.443], [5.685, 6.964, 9.044], [0.137, 9.765, 1.366], [10.202, 2.474, 6.685], [7.191, 1.341, 1.072], [7.914, 4.663, 1.999], [5.865, 9.954, 8.912], [1.033, 6.007, 4.179], [3.675, 8.571, 7.255], [2.134, 6.788, 9.272], [0.747, 5.509, 1.232], [2.694, 1.761, 2.827]], "Hf": [[0.448, 8.172, 6.991], [8.665, 7.187, 9.51], [5.77, 1.745, 3.688], [3.511, 1.819, 7.614], [0.233, 3.254, 3.428]], "O": [[4.443, 2.148, 5.466], [4.066, 6.425, 9.873], [6.505, 3.906, 3.193], [10.195, 0.82, 0.155], [7.812, 2.153, 9.83], [10.032, 4.277, 6.944], [7.394, 8.448, 2.622], [9.207, 8.93, 8.191], [4.887, 1.173, 9.026], [6.688, 9.962, 0.289], [9.049, 3.355, 2.087], [3.066, 7.631, 3.41], [4.563, 8.378, 1.462], [5.009, 4.796, 5.192], [3.578, 0.791, 1.613], [2.183, 8.187, 8.154], [2.702, 5.165, 4.868], [0.116, 2.716, 8.742], [0.971, 9.433, 5.498], [9.304, 8.413, 0.871], [4.864, 8.55, 8.552], [2.071, 2.531, 4.384], [7.159, 1.628, 5.127], [4.083, 3.0, 3.041], [1.352, 2.324, 1.871], [7.337, 4.997, 5.888], [3.824, 7.151, 6.208], [0.163, 7.443, 3.464], [8.481, 5.051, 9.0], [4.155, 3.687, 7.511], [6.76, 7.187, 0.258], [6.742, 3.038, 7.645], [5.756, 5.239, 8.43], [9.227, 5.983, 1.185], [2.57, 0.155, 3.819], [1.315, 4.956, 2.752], [3.436, 10.169, 6.611], [1.7, 9.178, 1.89], [4.491, 5.627, 2.517], [5.681, 2.11, 1.438], [0.33, 6.527, 8.791], [7.121, 7.517, 8.082], [4.167, 3.722, 0.285], [6.69, 4.445, 0.714], [7.576, 1.059, 2.761], [7.818, 9.326, 5.166], [8.945, 1.332, 7.295], [5.255, 9.93, 3.626], [6.788, 10.148, 7.455], [1.152, 6.63, 5.922], [7.864, 5.992, 3.201], [1.949, 6.727, 0.821], [9.891, 10.105, 3.128], [2.558, 5.411, 8.176], [0.967, 4.305, 0.01], [1.634, 1.764, 6.77], [2.613, 1.964, 9.467], [8.962, 7.204, 6.328], [9.881, 4.892, 4.549], [5.829, 7.129, 4.47], [9.733, 1.989, 4.92]]}}, "structure_relaxed_by_dft": {"cubic_cell_side_angstrom": 10.183, "positions_angstrom": {"Al": [[7.818, 8.635, 6.897], [6.571, 5.388, 4.28], [7.224, 1.543, 6.827], [1.083, 9.0, 3.627], [3.604, 3.556, 4.692], [2.133, 0.674, 5.431], [9.185, 1.364, 9.013], [7.146, 3.882, 9.246], [4.142, 1.868, 0.318], [3.514, 9.384, 2.527], [4.135, 6.47, 4.366], [6.289, 8.499, 1.278], [9.017, 5.427, 5.985], [8.584, 0.673, 4.206], [6.48, 8.701, 4.102], [3.603, 6.806, 1.553], [5.196, 4.023, 1.796], [5.825, 4.358, 6.764], [1.109, 2.445, 0.08], [10.173, 4.577, 8.696], [4.027, 4.728, 9.017], [2.602, 5.857, 6.501], [8.826, 7.323, 2.433], [5.667, 6.949, 9.027], [0.141, 9.746, 1.368], [10.182, 2.474, 6.688], [7.177, 1.333, 1.062], [7.901, 4.654, 1.984], [5.852, 9.929, 8.892], [1.042, 6.003, 4.169], [3.668, 8.551, 7.24], [2.132, 6.783, 9.267], [0.742, 5.492, 1.236], [2.693, 1.748, 2.818]], "Hf": [[0.452, 8.159, 6.989], [8.638, 7.173, 9.487], [5.765, 1.756, 3.666], [3.528, 1.813, 7.574], [0.239, 3.246, 3.422]], "O": [[4.453, 2.144, 5.468], [4.046, 6.41, 9.852], [6.497, 3.886, 3.183], [0.009, 0.815, 0.151], [7.796, 2.138, 9.797], [10.03, 4.278, 6.924], [7.379, 8.429, 2.622], [9.185, 8.94, 8.175], [4.888, 1.178, 8.998], [6.668, 9.934, 0.29], [9.039, 3.347, 2.071], [3.047, 7.591, 3.416], [4.547, 8.346, 1.467], [4.996, 4.793, 5.164], [3.577, 0.787, 1.602], [2.181, 8.179, 8.146], [2.687, 5.136, 4.869], [0.105, 2.706, 8.714], [0.966, 9.418, 5.485], [9.278, 8.398, 0.872], [4.843, 8.532, 8.548], [2.07, 2.503, 4.386], [7.151, 1.63, 5.107], [4.071, 2.991, 3.038], [1.356, 2.323, 1.861], [7.322, 4.984, 5.87], [3.817, 7.116, 6.214], [0.159, 7.429, 3.457], [8.464, 5.038, 8.969], [4.123, 3.709, 7.466], [6.74, 7.16, 0.267], [6.708, 3.032, 7.627], [5.731, 5.236, 8.402], [9.204, 5.967, 1.175], [2.57, 0.148, 3.812], [1.326, 4.943, 2.75], [3.434, 10.144, 6.582], [1.703, 9.159, 1.887], [4.487, 5.605, 2.513], [5.667, 2.106, 1.427], [0.328, 6.527, 8.77], [7.097, 7.509, 8.067], [4.153, 3.711, 0.278], [6.676, 4.428, 0.706], [7.56, 1.056, 2.75], [7.805, 9.307, 5.155], [8.913, 1.331, 7.268], [5.238, 9.903, 3.608], [6.759, 10.123, 7.428], [1.157, 6.629, 5.905], [7.845, 5.978, 3.184], [1.935, 6.718, 0.832], [9.873, 10.092, 3.122], [2.52, 5.394, 8.177], [0.961, 4.292, 0.013], [1.635, 1.764, 6.77], [2.609, 1.957, 9.43], [8.945, 7.185, 6.336], [9.866, 4.884, 4.535], [5.817, 7.114, 4.465], [9.72, 1.985, 4.918]]}}, "run_times": ["melt and quench on the learned potential PET-MAD-S 1.6, 3 runs (100 atoms): 2,833 to 3,027 s each on 4 vCPUs (Intel Xeon).", "r²SCAN+rVV10 relaxation in VASP, 6 runs (100 atoms): 230 to 399 s each on 16 vCPUs (AMD EPYC, Intel Xeon).", "r²SCAN response to a field in VASP, 4 runs (100 atoms): 511 to 1,479 s each on 16 vCPUs (AMD EPYC, Intel Xeon).", "r²SCAN+rVV10 force constants in VASP, 4 runs (100 atoms): 363 to 513 s each on 16 vCPUs (AMD EPYC, Intel Xeon).", "r²SCAN+rVV10 elastic constants in VASP, 6 runs (100 atoms): 562 to 718 s each on 16 vCPUs (AMD EPYC, Intel Xeon).", "HSE06 levels in VASP, 4 runs (100 atoms): 101 to 160 s each on 16 vCPUs (AMD EPYC, Intel Xeon).", "r²SCAN optical spectrum in VASP, 4 runs (100 atoms): 309 to 583 s each on 16 vCPUs (AMD EPYC, Intel Xeon).", "melt and quench on the learned potential PET-MAD-S 1.6 (with VASP's single points, to correct its pressure), 3 runs (100 atoms): 6,148 to 6,723 s each on 4 vCPUs (AMD EPYC)."]}